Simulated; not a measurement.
{"formula": "YSnF7", "space_group": "P2_1", "property": "band gap", "method": {"name": "HSE06, without phonons or spin–orbit coupling, but for the values that name the coupling", "program": "dft"}, "notes": ["The change that spin–orbit coupling makes to the gap is from HSE06 made self-consistent with it.", "Coordinates of k are in the reciprocal axes of the conventional cell.", "The remaining notes are on the crystal's structure and ground state.", "A real form can lie above another if it is made at high pressure or temperature. DFT can also misrank two forms, as r²SCAN puts rutile above anatase, and hcp Co above bcc."], "caution": "The crystal's structure or ground state is in some doubt; see the notes after the results.", "structure": {"cell": {"a": 5.962, "b": 5.676, "c": 8.132, "beta": 102.7}, "sites": [["Y", "2a", 0.1565, 0, 0.1882], ["Sn", "2a", 0.3121, 0.0086, 0.7257], ["F", "2a", 0.0395, 0.7011, 0.0199], ["F", "2a", 0.0534, 0.7873, 0.7064], ["F", "2a", 0.1092, 0.2877, 0.7086], ["F", "2a", 0.2657, 0.0018, 0.4796], ["F", "2a", 0.3693, 0.0091, 0.9731], ["F", "2a", 0.4331, 0.7316, 0.2678], ["F", "2a", 0.4561, 0.2548, 0.2595]], "relaxed_in": "r²SCAN", "starting_structure": "a calculated one from the Alexandria database"}, "values": {"band_gap_eV": 7.5, "gap_type": "direct", "valence_top_at": "Γ", "conduction_bottom_at": "Γ", "least_direct_gap_eV": 7.5, "band_gap_with_spin_orbit_eV": 7.5, "least_direct_gap_with_spin_orbit_eV": 7.5}, "ground_state": {"method": "r²SCAN", "program": "dft", "energy_above_hull_meV_per_atom": 8, "band_gap_eV": 6.06, "band_gap_with_spin_orbit_eV": 6.06, "magnetic_order": "none"}, "notes_on_the_results": {"notes": ["The valence bands are as high at the zone-boundary point k = (0.5, 0, 0), to within 0.01 eV.", "The remaining notes are on the crystal's structure and ground state.", "The crystal lies 8 meV per atom above another structure of this formula, one from the Materials Project in space group P2_1/c."], "on_the_method": {"known_error": "In our tests on 19 halides to which it gave over 6 eV, HSE06 was 2 eV narrower than the measured gap on average."}}, "run_times": {"this_property": ["HSE06 single point with band energies, 2 runs (18 atoms): 14 s (18 k-points, bands at 1 k-point) and 20 s (24 k-points, bands at 5 k-points) on 16 vCPUs (AMD EPYC).", "HSE06+SOC single point with band energies (18 atoms, 18 k-points, bands at 1 k-point): 1.8 min on 16 vCPUs (AMD EPYC).", "Together these used 38 vCPU-minutes."]}}